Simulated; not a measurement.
{"title": "Si₂H₆(g) → Si₂H₅* + H*, at the two atoms of one dimer (bare Si and bare Si) on Si(001)-2×1, strained by +1.5% in its plane", "sort": "dissociative adsorption", "process": "epitaxy on Si from the vapour, or its doping, pretreatment or contamination", "equation": "Si₂H₆(g) → Si₂H₅* + H*", "surface": "Si(001)-2×1, strained by +1.5% in its plane: rows of dimers, eight to a cell. It is clean. The site is the two atoms of one dimer (Si and Si), which are bare. In the equation, * marks a group on the surface.", "molecules": ["disilane"], "series": [{"series": "dissociative adsorption, as the strain changes (reaction: Si₂H₆(g) → Si₂H₅* + H*; crystal: Si; face: (001)-2×1; cover of the other sites: none; at the two atoms of one dimer (bare Si and bare Si))", "what_changes": "the strain", "here": "strained by +1.5% in its plane"}, {"series": "dissociative adsorption, as the reaction changes (crystal: Si; face: (001)-2×1; cover of the other sites: none; strain: strained by +1.5% in its plane; at the two atoms of one dimer (bare Si and bare Si))", "what_changes": "the reaction", "here": "Si₂H₆(g) → Si₂H₅* + H*"}, {"series": "dissociative adsorption, as the crystal changes (reaction: Si₂H₆(g) → Si₂H₅* + H*; face: (001)-2×1; cover of the other sites: none; site: the two atoms of one dimer; strain: strained by +1.5% in its plane)", "what_changes": "the crystal", "here": "Si, at the two atoms of one dimer (bare Si and bare Si)"}], "method": {"slab": "The slab has 7 atomic layers, and was built, before its strain, at the bulk's r²SCAN+rVV10 lattice constants. Its lowest two layers are held, as is the underside's ending of H. The top's reconstruction and cover were chosen, and weren't tested against others. For this record DFT relaxed all but the 64 held atoms of the slab's 144 (Si₁₁₂H₃₂), in a periodic cell of 15.61 by 15.61 Å at 90° (2.44 nm²) that is 27.5 Å high.", "dft": "Plane-wave PAW DFT in our DFT code, with a cutoff of 510 eV (around which the plane waves fade out), the single k-point (0.25, 0.25), Gaussian smearing of 0.02 eV and a dipole correction. Each gas is one molecule in a box, at the same cutoff. Structures were converged on r²SCAN+rVV10's own forces, to 0.03 eV/Å unless a doubt says otherwise, by our optimiser, in which a learned potential only chooses the next point. Each energy is then a single point with a search for lower electronic states, magnetic ones included. The values in HSE06-D3(BJ), rev-vdW-DF2 and RPBE are such single points on r²SCAN+rVV10's structures, and not those methods' own minima or saddles. RPBE has no dispersion term, so can put a state that dispersion binds, as it does a large adsorbed molecule, far too high.", "search": "Paths were searched with the potential PET-MAD (PET-MAD-S 1.6, learned from r²SCAN without spin), with D3(BJ) added. From 2 choices of reacting atoms it relaxed 220 poses with the bonds half made, tried to climb from 33 of them to saddles, and drove the bonds from 20 other starts, and found 11 paths, repeats included. Some of those tries were on this slab with its other bare atoms of group IV capped by H, since the potential can let them catch the fragments. A saddle from there was only a first guess on the bare slab. One of the lowest paths was then tried in DFT. Each saddle has a negative curvature in DFT, and was followed down on both sides. A lower path, or another reaction altogether, may exist. Any barrier between the gas and the path's start wasn't searched for in DFT.", "zero_point_terms": "They are harmonic, from the vibrations of 14 atoms at and around the reacting bonds, with all the others held. Each is for r²SCAN+rVV10's own states, and needn't suit a method whose value is between others.", "warnings": "The optimiser's points go through the program's interface for dynamics, which can warn of a trajectory's energy whenever the search jumps to an unrelated structure. A real change of electronic state at a given structure shows against its single point, and is then listed as a doubt."}, "known_errors": ["This sort of step missed our check against measurements. Against 3 measured activation energies of hydrides' and HCl's sticking on Si(001) and Ge(001), with zero-point terms added and the lowest of our mechanisms for each, r²SCAN+rVV10 was off by 0.33 eV on average (98% of their mean size), and too low in each. On the same structures the error was 0.26 eV (77%) in HSE06-D3(BJ), 0.21 eV (62%) in rev-vdW-DF2, 0.19 eV (57%) in RPBE. An apparent activation energy of sticking is only a rough measure of the saddle's energy from the gas.", "In 94 random steps of this kind, a second search with two to four times the tries found a path more than 0.1 eV lower, or one with no barrier, in 6, where barriers averaged 1.0 eV. Six slower ones hadn't ended, and neither search can find a mechanism that wasn't among its routes.", "On our structures, mostly of non-metals, VASP's single points repeated 133 of r²SCAN+rVV10's barriers to 0.008 eV on average (1% of their mean size), and 159 reaction energies to 0.012 eV (1%). A finer k-mesh moved such values by under 0.01 eV on average (under 1%), and by 0.17 eV at most.", "Energies are electronic ones, extrapolated to no smearing, with no zero-point, thermal or entropy terms and no spin–orbit coupling. They hold for this slab and coverage, and the slab's size wasn't varied for this case."], "doubts": ["Some of these results are doubtful; see the notes after them."], "reacting_bonds": {"site_and_mechanism": "Si₂H₅ goes to a surface Si atom and H to the other", "bonds_to_form": ["Si146–Si12", "H147–Si11"], "bonds_to_break": ["Si146–H147"]}, "outcome": "One saddle was found on the path.", "values": [{"quantity": "barrier", "definition": "The energy of the saddle less that of the adsorbed complex. The path itself starts 0.06 eV above the latter, and no barrier between those two was calculated.", "eV": {"r²SCAN+rVV10": 0.17, "HSE06-D3(BJ)": 0.22, "rev-vdW-DF2": 0.26, "RPBE": 0.16}, "agreement": "The slab's 3 methods with dispersion span 0.09 eV, or 53% of r²SCAN+rVV10's value.", "zero_point_term_to_add_eV": {"r²SCAN+rVV10": -0.02}}, {"quantity": "saddle's energy from the gas", "definition": "The energy of the saddle less that of the reactants apart. It's negative where the saddle lies below the gas's level.", "eV": {"r²SCAN+rVV10": -0.46, "HSE06-D3(BJ)": -0.6, "rev-vdW-DF2": -0.36, "RPBE": 0.28}, "agreement": "The slab's 3 methods with dispersion agree on the sign, and span 0.24 eV, or 52% of r²SCAN+rVV10's value. RPBE, without dispersion, has the opposite sign to r²SCAN+rVV10.", "zero_point_term_to_add_eV": {"r²SCAN+rVV10": 0.0}}, {"quantity": "reverse barrier", "definition": "The energy of the saddle less that of the path's end.", "eV": {"r²SCAN+rVV10": 2.11, "HSE06-D3(BJ)": 2.1, "rev-vdW-DF2": 1.97, "RPBE": 1.91}, "agreement": "The slab's 3 methods with dispersion span 0.14 eV, or 7% of r²SCAN+rVV10's value.", "zero_point_term_to_add_eV": {"r²SCAN+rVV10": -0.04}}, {"quantity": "largest rise", "definition": "Each method's own largest rise from one state to a later one, between the reactants and the products, among the states that it calculated. In r²SCAN+rVV10 it's from the adsorbed complex to the saddle.", "eV": {"r²SCAN+rVV10": 0.17, "HSE06-D3(BJ)": 0.22, "rev-vdW-DF2": 0.26, "RPBE": 0.28}, "agreement": "The slab's 3 methods with dispersion span 0.09 eV, or 53% of r²SCAN+rVV10's value.", "zero_point_term_to_add_eV": {"r²SCAN+rVV10": -0.02}}, {"quantity": "adsorption energy", "definition": "The energy of the adsorbed complex less that of the reactants apart. It's negative where the gas binds, before it reacts. Only places near the reacting sites were searched.", "eV": {"r²SCAN+rVV10": -0.63, "HSE06-D3(BJ)": -0.82, "rev-vdW-DF2": -0.62, "RPBE": 0.12}, "agreement": "The slab's 3 methods with dispersion agree on the sign, and span 0.20 eV, or 32% of r²SCAN+rVV10's value. RPBE, without dispersion, has the opposite sign to r²SCAN+rVV10.", "zero_point_term_to_add_eV": {"r²SCAN+rVV10": 0.02}}, {"quantity": "reaction energy", "definition": "The energy of the path's end less that of the reactants apart. It's negative where the step releases energy. The product is the minimum in which this path ends, and may not be the lowest.", "eV": {"r²SCAN+rVV10": -2.57, "HSE06-D3(BJ)": -2.7, "rev-vdW-DF2": -2.33, "RPBE": -1.63}, "agreement": "The slab's 3 methods with dispersion agree on the sign, and span 0.37 eV, or 14% of r²SCAN+rVV10's value. RPBE, without dispersion, has the same sign as r²SCAN+rVV10.", "zero_point_term_to_add_eV": {"r²SCAN+rVV10": 0.04}}, {"quantity": "reaction energy to the lowest product found", "definition": "The same equation's energy, to the lowest product of a separate search over sites and conformers, which a learned potential proposed and DFT relaxed. No path to that product was calculated. This case's series take this value. Its route or site, before it relaxed: Si₂H₅ goes to a surface Si atom and H to the other. In it Si11 is bonded to H147, Si27, Si23 and Si12; Si12 is bonded to Si146, Si28, Si24 and Si11; Si146 is bonded to H149, H148, Si12 and Si145; H147 is bonded to Si11.", "eV": {"r²SCAN+rVV10": -2.62, "HSE06-D3(BJ)": -2.77, "rev-vdW-DF2": -2.39, "RPBE": -1.67}, "agreement": "The slab's 3 methods with dispersion agree on the sign, and span 0.38 eV, or 15% of r²SCAN+rVV10's value. RPBE, without dispersion, has the same sign as r²SCAN+rVV10."}], "rate_constants": {"about": "log₁₀ of rates in s⁻¹ over one saddle at one site, by harmonic transition-state theory. Each takes its method's energies, and r²SCAN+rVV10's quantum vibrations of the atoms that the zero-point terms cover, with those under 50 cm⁻¹ raised to that. The spread is that of the methods with dispersion. It isn't the whole error, since tunnelling, other paths, anharmonic motion and the other atoms' entropy are left out. None is given where a barrier is too low for the theory, or from a molecule that the method binds by under 3kT. They haven't been checked against measurements, and aren't rates of growth or etching.", "tables": [{"of": "From the gas over the saddle. It's for a free site and an ideal gas at 1 Torr, and holds while adsorbed molecules mostly desorb again. None is given where they would mostly fill the site.", "rates": [{"celsius": 400, "log10_per_second": {"r²SCAN+rVV10": 4.2, "HSE06-D3(BJ)": null, "rev-vdW-DF2": 3.5, "RPBE": -1.3}}, {"celsius": 600, "log10_per_second": {"r²SCAN+rVV10": 3.6, "HSE06-D3(BJ)": 4.4, "rev-vdW-DF2": 3.0, "RPBE": -0.7}, "spread_in_decades": 1.4}, {"celsius": 800, "log10_per_second": {"r²SCAN+rVV10": 3.2, "HSE06-D3(BJ)": 3.9, "rev-vdW-DF2": 2.7, "RPBE": -0.3}, "spread_in_decades": 1.2}, {"celsius": 1000, "log10_per_second": {"r²SCAN+rVV10": 3.0, "HSE06-D3(BJ)": 3.5, "rev-vdW-DF2": 2.6, "RPBE": 0.0}, "spread_in_decades": 0.9}]}, {"of": "From the adsorbed complex over the saddle. The molecule can desorb instead, so this doesn't rank gases by how readily they react.", "rates": [{"celsius": 400, "log10_per_second": {"r²SCAN+rVV10": 10.6, "HSE06-D3(BJ)": 10.3, "rev-vdW-DF2": 10.0, "RPBE": null}, "spread_in_decades": 0.6}, {"celsius": 600, "log10_per_second": {"r²SCAN+rVV10": 10.8, "HSE06-D3(BJ)": 10.6, "rev-vdW-DF2": 10.4, "RPBE": null}, "spread_in_decades": 0.4}, {"celsius": 800, "log10_per_second": {"r²SCAN+rVV10": 11.0, "HSE06-D3(BJ)": 10.8, "rev-vdW-DF2": 10.6, "RPBE": null}, "spread_in_decades": 0.4}, {"celsius": 1000, "log10_per_second": {"r²SCAN+rVV10": 11.1, "HSE06-D3(BJ)": 10.9, "rev-vdW-DF2": 10.8, "RPBE": null}, "spread_in_decades": 0.3}]}, {"of": "Backwards from the path's end over the saddle.", "rates": [{"celsius": 400, "log10_per_second": {"r²SCAN+rVV10": -2.6, "HSE06-D3(BJ)": -2.5, "rev-vdW-DF2": -1.6, "RPBE": -1.1}, "spread_in_decades": 1.0}, {"celsius": 600, "log10_per_second": {"r²SCAN+rVV10": 1.0, "HSE06-D3(BJ)": 1.1, "rev-vdW-DF2": 1.8, "RPBE": 2.1}, "spread_in_decades": 0.8}, {"celsius": 800, "log10_per_second": {"r²SCAN+rVV10": 3.3, "HSE06-D3(BJ)": 3.3, "rev-vdW-DF2": 3.9, "RPBE": 4.2}, "spread_in_decades": 0.6}, {"celsius": 1000, "log10_per_second": {"r²SCAN+rVV10": 4.8, "HSE06-D3(BJ)": 4.8, "rev-vdW-DF2": 5.3, "RPBE": 5.6}, "spread_in_decades": 0.5}]}]}, "notes": ["HSE06-D3(BJ)'s values are less sure, since the program warned of the surface before the step, the saddle, the path's end and the adsorbed complex (dispersion reference change)."], "states": {"about": "All of these are r²SCAN+rVV10's, unless a key names another method. An atom's number is its place in the cell, and a bonded neighbour is any atom within about 1.3 times the sum of the covalent radii, which at a saddle can be a mere contact. Energies count from the surface before the step, with any arriving gas far away. An imaginary wavenumber is from DFT's curvature along a direction that the optimiser's model gave, so its size is a lower limit. Stiff vibrations are the harmonic ones above 1300 cm⁻¹, of the atoms around the reacting bonds alone. Bader's charges are left out where their basins were doubtful, and on a slab with covalent bonds between like atoms, where their signs can mislead. Löwdin's are on another scale, and are too positive by the electrons that their orbitals miss, as their mean shows. A slab's gap and edges are those of the whole thin slab at its k-points, surface states and underside included, so they aren't the material's own. Those points omit Γ, so they can overstate even the slab's gap, and serve only to compare states. Where a molecule has no bound empty level, its LUMO is a state of its box. The dipole is the whole cell's, and is positive where its positive end is on top.", "in_order": [{"state": "the surface before the step", "is": "a minimum", "bonded_neighbours_Å": {"Si11": "Si12 2.33, Si27 2.35, Si23 2.35", "Si12": "Si11 2.33, Si24 2.39, Si28 2.39"}, "loewdin_charges_e": {"Si11": 0.23, "Si12": -0.12, "mean of all atoms": 0.04}, "gap_eV": {"r²SCAN+rVV10": 0.42, "HSE06-D3(BJ)": 0.79}, "band_edges_from_the_vacuum_eV": {"r²SCAN+rVV10": {"highest_filled": -5.27, "lowest_empty": -4.85}, "HSE06-D3(BJ)": {"highest_filled": -5.43, "lowest_empty": -4.64}}, "dipole_e_Å": -0.34}, {"state": "the arriving gas", "is": "a molecule of Si₂H₆", "lengths_Å": {"Si146–H147": 1.48}, "stiff_vibrations_per_cm": [2209, 2214, 2215, 2216, 2224, 2225], "bonded_neighbours_Å": {"Si146": "H149 1.48, H148 1.48, H147 1.48, Si145 2.34", "H147": "Si146 1.48"}, "loewdin_charges_e": {"Si146": 0.4, "H147": -0.07, "mean of all atoms": 0.05}, "homo_lumo_gap_eV": {"r²SCAN+rVV10": 7.19, "HSE06-D3(BJ)": 7.45}}, {"state": "the adsorbed complex", "is": "a minimum off the path, the lowest that was found with the gas whole, which may lie at another site", "energy_eV": -0.63, "lengths_Å": {"Si146–H147": 1.56, "H147–Si11": 1.79, "Si146–Si11": 3.1}, "stiff_vibrations_per_cm": [1810, 2212, 2219, 2228, 2232, 2249], "bonded_neighbours_Å": {"Si11": "H147 1.79, Si23 2.37, Si27 2.37, Si12 2.41", "Si146": "H149 1.48, H148 1.48, H147 1.56, Si145 2.34", "H147": "Si146 1.56, Si11 1.79"}, "loewdin_charges_e": {"Si11": 0.24, "Si146": 0.5, "H147": -0.08, "mean of all atoms": 0.04}, "gap_eV": {"r²SCAN+rVV10": 0.45, "HSE06-D3(BJ)": 0.83}, "dipole_e_Å": 0.03}, {"state": "the path's start", "is": "a minimum", "energy_eV": -0.57, "lengths_Å": {"Si146–Si12": 3.41, "H147–Si11": 1.73, "Si146–H147": 1.58}}, {"state": "the saddle", "is": "a saddle", "energy_eV": -0.46, "lengths_Å": {"Si146–Si12": 2.95, "H147–Si11": 1.63, "Si146–H147": 1.68}, "angles_deg": {"H147–Si146–Si12": 77, "Si146–H147–Si11": 121}, "imaginary_wavenumber_per_cm": 133, "stiff_vibrations_per_cm": [1651, 1768, 2138, 2197, 2218, 2236], "bonded_neighbours_Å": {"Si11": "H147 1.63, Si23 2.36, Si27 2.39, Si12 2.40, Si146 2.87", "Si12": "Si24 2.37, Si11 2.40, Si28 2.40", "Si146": "H149 1.48, H148 1.50, H147 1.68, Si145 2.33, Si11 2.87", "H147": "Si11 1.63, Si146 1.68"}, "loewdin_charges_e": {"Si11": 0.22, "Si12": -0.19, "Si146": 0.47, "H147": -0.05, "mean of all atoms": 0.04}, "gap_eV": {"r²SCAN+rVV10": 0.47, "HSE06-D3(BJ)": 0.84}, "dipole_e_Å": 0.01}, {"state": "the path's end", "is": "a minimum", "energy_eV": -2.57, "lengths_Å": {"Si146–Si12": 2.35, "H147–Si11": 1.49, "Si146–H147": 3.94}, "stiff_vibrations_per_cm": [1789, 2153, 2172, 2196, 2208, 2221], "bonded_neighbours_Å": {"Si11": "H147 1.49, Si23 2.38, Si27 2.38, Si12 2.41", "Si12": "Si146 2.35, Si24 2.37, Si28 2.38, Si11 2.41", "Si146": "H148 1.49, H149 1.49, Si12 2.35, Si145 2.35", "H147": "Si11 1.49"}, "loewdin_charges_e": {"Si11": 0.16, "Si12": 0.02, "Si146": 0.27, "H147": -0.04, "mean of all atoms": 0.04}, "gap_eV": {"r²SCAN+rVV10": 0.47, "HSE06-D3(BJ)": 0.84}, "dipole_e_Å": 0.0, "other_bonds_since_the_reactants": "Si8–H151 formed"}]}, "structures": {"about": "Positions in Å of the reacting groups and the atoms that hold them, with the vacuum along +z. The slab is periodic in its plane, so two bonded atoms may be printed a cell apart. The minima and saddles are r²SCAN+rVV10's.", "the path's start": "Si8 10.70 3.92 14.46; Si11 8.72 7.78 14.60; Si12 11.07 7.81 15.14; Si23 7.93 5.75 13.67; Si24 11.59 5.96 13.71; Si27 7.93 9.84 13.72; Si28 11.59 9.66 13.71; Si145 10.30 6.15 18.07; Si146 8.67 7.75 17.56; H147 7.99 7.53 16.15; H148 7.42 7.64 18.36; H149 9.13 9.15 17.55; H150 9.69 5.18 19.02; H151 10.81 5.39 16.90; H152 11.40 6.87 18.75", "the saddle": "Si8 10.72 3.95 14.55; Si11 8.68 7.75 14.61; Si12 11.04 7.71 15.04; Si23 7.93 5.74 13.63; Si24 11.57 5.91 13.58; Si27 7.93 9.84 13.73; Si28 11.60 9.65 13.74; Si145 10.87 5.39 17.55; Si146 9.30 7.10 17.34; H147 8.20 7.56 16.16; H148 8.06 6.72 18.10; H149 9.80 8.39 17.87; H150 10.38 4.24 18.35; H151 11.34 4.72 16.24; H152 12.09 6.00 18.15", "the path's end": "Si8 10.70 3.91 14.60; Si11 8.50 7.77 14.86; Si12 10.91 7.75 14.85; Si23 7.93 5.78 13.69; Si24 11.55 5.87 13.57; Si27 7.94 9.79 13.72; Si28 11.60 9.71 13.69; Si145 12.41 4.98 16.97; Si146 11.90 7.28 16.93; H147 8.04 7.75 16.28; H148 11.10 7.64 18.13; H149 13.24 7.92 17.04; H150 12.50 4.34 18.30; H151 11.29 4.13 16.29; H152 13.62 4.67 16.16"}, "notes_on_the_results": {"doubts": ["The program warned of the lowest product in HSE06-D3(BJ) (dispersion reference change)."]}, "run_times": ["relaxations with the learned potential PET-MAD and D3(BJ) (144 atoms): 79 s on 8 vCPUs (AMD EPYC).", "r²SCAN+rVV10 relaxation in our DFT code, with the learned potential PET-MAD choosing the steps, 13 runs (144 to 152 atoms): 71 to 380 s each on 16 vCPUs (AMD EPYC, Intel Xeon).", "r²SCAN+rVV10 single point in our DFT code, with a search for lower electronic states, 16 runs (144 to 152 atoms): 157 to 444 s each on 16 vCPUs (AMD EPYC, AMD EPYC 9755, Intel Xeon).", "search for the step's paths with the learned potential PET-MAD and D3(BJ), 2 runs (152 to 166 atoms): 4,627 to 4,888 s each on 16 vCPUs (AMD EPYC).", "r²SCAN+rVV10 relaxation of a molecule in our DFT code, with the learned potential PET-MAD choosing the steps (8 atoms): 16 s on 8 vCPUs (AMD EPYC).", "r²SCAN+rVV10 single point of a molecule in our DFT code, with a search for lower electronic states (8 atoms): 25 s on 8 vCPUs (AMD EPYC).", "r²SCAN+rVV10 search for saddles and their ends in our DFT code, with the learned potential PET-MAD choosing the steps (152 atoms): 722 s on 16 vCPUs (AMD EPYC).", "search for the lowest product with the learned potential PET-MAD and D3(BJ) (152 atoms): 559 s on 16 vCPUs (AMD EPYC).", "rev-vdW-DF2 single point in our DFT code, with a search for lower electronic states, 2 runs (144 to 152 atoms): 92 to 115 s each on 16 vCPUs (AMD EPYC).", "RPBE single point in our DFT code, with a search for lower electronic states, 2 runs (144 to 152 atoms): 55 to 66 s each on 16 vCPUs (AMD EPYC).", "HSE06-D3(BJ) single point in our DFT code, with a search for lower electronic states (152 atoms): 22 s on one H100.", "rev-vdW-DF2 single point of a molecule in our DFT code, with a search for lower electronic states (8 atoms): 11 s on 8 vCPUs (AMD EPYC).", "RPBE single point of a molecule in our DFT code, with a search for lower electronic states (8 atoms): 6 s on 8 vCPUs (AMD EPYC).", "HSE06-D3(BJ) single point of a molecule in our DFT code, with a search for lower electronic states (8 atoms): 13 s on 8 vCPUs (AMD EPYC).", "HSE06-D3(BJ) single point in our DFT code, with a search for lower electronic states (144 atoms): 23 s on one H200.", "rev-vdW-DF2 single points on 3 structures in our DFT code, with a search for lower electronic states (152 atoms): 356 s on 16 vCPUs (Intel Xeon).", "RPBE single points on 3 structures in our DFT code, with a search for lower electronic states (152 atoms): 328 s on 16 vCPUs (Intel Xeon).", "HSE06-D3(BJ) single points on 3 structures in our DFT code, with a search for lower electronic states (152 atoms): 65 s on one H200.", "r²SCAN+rVV10 force constants by finite differences in our DFT code, 4 runs (144 to 152 atoms): 466 to 1,581 s each on 16 vCPUs (AMD EPYC, Intel Xeon).", "r²SCAN+rVV10 force constants by finite differences in our DFT code (8 atoms): 80 s on 8 vCPUs (AMD EPYC)."]}